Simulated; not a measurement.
{"property": "core-level binding energies and their shifts (XPS)", "surface": "bare Mo(110)", "species": "What this step leaves on the surface.", "step": "Further dissociation, on bare Mo(110): first AlMe₃ monomer dissociates at its bond to Me; then the fragment gives Me to the face; and in this step the fragment gives Me to the face", "equation": "AlMe* → Al* + Me*", "notation": "A star marks what is bound to the surface. Me is methyl.", "molecules": ["AlMe₃, trimethylaluminium (TMA)"], "structure_from": "r²SCAN+rVV10 in our DFT code relaxed it, after a search with a learned potential. In that functional the step's energy is -0.11 eV, where a negative one is downhill. That doesn't show that the step occurs, and the product may have lower forms.", "series": ["Core levels after a step on several surfaces: first AlMe₃ monomer dissociates at its bond to Me; then the fragment gives Me to the face; and in this step the fragment gives Me to the face, changing the surface", "Core levels after a step on bare Mo(110): AlMe₃ monomer loses one Me after another, the first as it arrives from the gas, changing the number of ligands already lost"], "slab": "The slab was cut from the bulk crystal, with 4 atomic layers. The lowest 2 are held at the bulk's places. Here its cell has 64 Mo, Al, 3 C and 9 H in all, on 1.12 nm², which makes 0.89 of the added species per nm².", "definition": "A binding energy is the energy that takes one electron out of that atom's core shell, with the other electrons relaxed and the nuclei held, as in the main line of an X-ray photoelectron spectrum (XPS). It counts from the Fermi level. For a shift from a gas, the clean face's work function is added. A shift is this line less the other, so that a positive one is a higher binding energy. Its initial-state part is the change in the depth of the shell's Kohn–Sham level without a hole, and its final-state part is the rest, which is negative where the hole is better screened. Satellites, multiplets and vibrations are left out.", "method": "Plane-wave PAW DFT in VASP 6.6.1, in r²SCAN, RPBE and PBEsol, all on that one structure, with a cutoff of 450 eV, real-space projectors, Gaussian smearing of 0.15 eV, a Γ-centred 3×3 mesh, and the Coulomb kernel cut off across the vacuum. The PAW files are Mo_sv, Al_GW, C and H. Each energy is the difference of two self-consistent total energies, with and without the hole (ΔSCF). The hole is spherical and has no spin, and the rest of the core is frozen. The runs have no spin. The electron goes to the Fermi level. Our own classical correction, for a charge and its mirror image with the calculated dipole, takes out the repulsion of the hole's periodic images. Charges are Bader's, from critic2, and count the hole's own. They're only a rough guide to a shift, since a hole makes its atom's basin swell, and the border between two atoms of one element moves easily. So a species' gain of Bader electrons overstates what the hole draws from the slab, most of all where its atom is bonded to the surface. A bond here is a distance within about 0.4 Å of the sum of two covalent radii. For H that is 0.3 Å, so a line's fragment may be named without an H that bridges to the surface.", "scale": "The calculation gives only differences, so each functional is made to match one measured line of each element, which no shift depends on: Al 2p3/2 at 72.7 eV from the Fermi level in aluminium (as given by Preobrajenski et al., 2021); C 1s at 290.84 eV in CH4 gas (as given by Wang and Chong, 2025); Mo 3d5/2 at 227.9 eV from the Fermi level in molybdenum (as given by the X-Ray Data Booklet).", "known_errors": "Our lab check was on faces of metals, clean and with atoms or small molecules. r²SCAN missed 19 measured shifts of the substrate's own top atoms by 0.07 eV on average, or 20% of their mean size (RPBE by 0.06 eV and PBEsol by 0.06 eV), and by 0.1 at most, and had the right sign in 15 of the 15 of 0.2 eV or more. It missed 34 binding energies by 0.20 eV on average, or 0.05% (RPBE by 0.26 eV and PBEsol by 0.27 eV), and by 0.7 at most. In a change of those from one species or surface to another it missed by 0.29 eV, or 23% of the changes' mean size. That met our own marks. It had no case like this one, with such a species on this sort of substrate, so these values' errors may be larger. The scale of Al is set in a metallic crystal, and carries over to other materials less well. On such scales r²SCAN's binding energies of gases were off from measurements by -0.1 to +0.1 eV for Sn, -1.2 to -0.3 eV for Ti, -1.1 to -0.3 eV for Cr, +0.3 to +0.4 eV for Fe and +0.2 to +0.9 eV for Co (at most 0.3%), and no other element was tested. A distance between such a line and another element's has that error too, and shifts between like compounds should be surer. On the molecules by which we chose the PAW files, r²SCAN's shifts differed on average from those of all-electron PySCF, whose whole core relaxes, by 0.15 eV for Al (6%; 6 molecules; 0.09 eV in the final-state part alone), 0.05 eV for C (1%; 10 molecules; 0.03 eV in the final-state part alone) and 0.17 eV for Mo (3%; 4 molecules; 0.04 eV in the final-state part alone). In tests on Al, Cu or Ru, a line moved by 0.02 eV on average and 0.07 at most with the holes twice as far apart, at the same coverage (6 holes, in PBEsol); by 0.01 eV on average and 0.02 at most with a finer k-mesh (6 holes, in PBEsol); by 0.04 eV on average and 0.14 at most with a cutoff of 600 eV and exact projectors (6 holes, in r²SCAN). At the top of a tall species the holes' distance moved one by 0.11 eV. No thicker slab of a metal was tested. No shift of a surface species from a free molecule was checked against measurements, and such a one also has the error of the face's vacuum level. The lines are for this coverage, and include the field of the species in the other cells. In three PBEsol tests outside metals, a quarter of the coverage moved a line by 0.14 to 0.37 eV, or 14 to 27% of the species' change to the vacuum level. A line also depends on its structure: bonds 0.02 Å shorter moved one molecule's Hf 4f by 0.22 eV.", "substrate": {"about": "Its own lines are of a hole in a supercell of 64 atoms of the bulk crystal, at the slab's calculated lattice. The scales' crystals have lattices of their own, so even a pure metal's line can differ a little from the one that sets its scale.", "binding_energy_eV": {"Mo 3d5/2": {"r²SCAN": 227.9, "RPBE": 227.9, "PBEsol": 227.9}}, "clean_face's_work_function_eV": {"r²SCAN": 4.63, "RPBE": 4.45, "PBEsol": 4.74}, "work_function_with_the_species_in_r²SCAN_eV": 3.87}, "lines": [{"line": "Al 2p3/2", "atom": "Al1", "which_is": "Al, bonded to 4 Mo of the surface", "atoms_like_it_with_itself": 1, "bond_lengths_ang": {"surface Mo": [2.55, 2.56, 2.81, 2.92]}, "height_over_the_clean_face's_outermost_heavy_atom_ang": 1.9, "binding_energy_eV": {"r²SCAN": 71.71, "RPBE": 71.84, "PBEsol": 71.96}, "shifts": [{"from": "free AlMe3's Al bonded to 3 C", "eV": {"r²SCAN": -3.0, "RPBE": -3.0, "PBEsol": -2.62}, "initial-state_part_in_r²SCAN_eV": 1.17, "final-state_part_in_r²SCAN_eV": -4.17}], "in_r²SCAN": {"bader_charge_without_and_with_the_hole_e": [0.52, -0.42], "species'_gain_of_bader_electrons_with_the_hole": 1.92, "correction_for_the_hole's_images_already_included_eV": 0.0}}, {"line": "C 1s", "atom": "C2", "which_is": "C in CH3, bonded to 3 H, and to 3 Mo of the surface", "atoms_like_it_with_itself": 3, "bond_lengths_ang": {"H": [1.11, 1.12, 1.12], "surface Mo": [2.3, 2.42, 2.45]}, "height_over_the_clean_face's_outermost_heavy_atom_ang": 1.8, "binding_energy_eV": {"r²SCAN": 284.25, "RPBE": 284.3, "PBEsol": 284.35}, "shifts": [{"from": "free AlMe3's C bonded to 3 H and Al", "eV": {"r²SCAN": -0.57, "RPBE": -0.7, "PBEsol": -0.45}, "initial-state_part_in_r²SCAN_eV": 2.63, "final-state_part_in_r²SCAN_eV": -3.2}], "in_r²SCAN": {"bader_charge_without_and_with_the_hole_e": [-0.58, -1.29], "species'_gain_of_bader_electrons_with_the_hole": 0.63, "range_of_the_like_atoms'_initial-state_shifts_from_this_one_eV": [-0.04, 0.04], "correction_for_the_hole's_images_already_included_eV": 0.0}}, {"line": "Mo 3d5/2", "atom": "Mo3", "which_is": "surface Mo bonded to 10 Mo, and to C and Al of the species", "atoms_like_it_with_itself": 1, "bond_lengths_ang": {"Mo": "2.70 to 3.20", "species C": [2.32], "species Al": [2.92]}, "height_over_the_clean_face's_outermost_heavy_atom_ang": 0.1, "binding_energy_eV": {"r²SCAN": 227.84, "RPBE": 227.82, "PBEsol": 227.82}, "shifts": [{"from": "the substrate's own line", "eV": {"r²SCAN": -0.05, "RPBE": -0.07, "PBEsol": -0.07}, "initial-state_part_in_r²SCAN_eV": 0.05, "final-state_part_in_r²SCAN_eV": -0.1}], "in_r²SCAN": {"bader_charge_without_and_with_the_hole_e": [0.21, -0.26], "correction_for_the_hole's_images_already_included_eV": 0.0}}, {"line": "Mo 3d5/2", "atom": "Mo4", "which_is": "surface Mo bonded to 10 Mo, and to C of the species", "atoms_like_it_with_itself": 8, "bond_lengths_ang": {"Mo": "2.63 to 3.20", "species C": [2.45]}, "height_over_the_clean_face's_outermost_heavy_atom_ang": 0.0, "binding_energy_eV": {"r²SCAN": 227.74, "RPBE": 227.72, "PBEsol": 227.73}, "shifts": [{"from": "the substrate's own line", "eV": {"r²SCAN": -0.16, "RPBE": -0.17, "PBEsol": -0.17}, "initial-state_part_in_r²SCAN_eV": -0.03, "final-state_part_in_r²SCAN_eV": -0.13}], "in_r²SCAN": {"bader_charge_without_and_with_the_hole_e": [0.12, -0.31], "range_of_the_like_atoms'_initial-state_shifts_from_this_one_eV": [-0.05, 0.03], "correction_for_the_hole's_images_already_included_eV": 0.0}}, {"line": "Mo 3d5/2", "atom": "Mo5", "which_is": "surface Mo bonded to 10 Mo, and to Al of the species", "atoms_like_it_with_itself": 3, "bond_lengths_ang": {"Mo": "2.61 to 3.28", "species Al": [2.56]}, "height_over_the_clean_face's_outermost_heavy_atom_ang": 0.0, "binding_energy_eV": {"r²SCAN": 227.56, "RPBE": 227.56, "PBEsol": 227.55}, "shifts": [{"from": "the substrate's own line", "eV": {"r²SCAN": -0.34, "RPBE": -0.34, "PBEsol": -0.34}, "initial-state_part_in_r²SCAN_eV": -0.29, "final-state_part_in_r²SCAN_eV": -0.05}], "in_r²SCAN": {"bader_charge_without_and_with_the_hole_e": [-0.33, -0.78], "range_of_the_like_atoms'_initial-state_shifts_from_this_one_eV": [-0.02, 0.2], "correction_for_the_hole's_images_already_included_eV": 0.0}}], "agreement_of_the_functionals": {"shifts_whose_sign_they_agree_on": 4, "shifts_whose_sign_they_disagree_on": 0, "other_shifts_within_0.1_eV_of_zero_in_one_or_more": 1, "their_mean_span": "0.13 eV, or 16% of the shifts' mean size"}, "clean_face's_top_atoms'_binding_energies_in_r²SCAN_eV": ["Mo bonded to 10 Mo, 0.0 Å deep: 227.71", "Mo bonded to 14 Mo, 2.1 Å deep: 228.03"], "structure": {"about": "In Å, with z along the outward normal. The atoms with lines are numbered, and the rest of the species and the slab's nearest atoms follow.", "cell_ang": [[10.891, 0.0, 0.0], [-3.63, 10.268, 0.0], [0.0, 0.0, 19.0]], "atoms": ["Al1 0.00 0.00 0.00", "C2 -5.30 5.65 -0.16", "Mo3 -1.88 1.32 -1.81", "Mo4 -3.75 6.40 -1.90", "Mo5 -1.08 -1.25 -1.95", "C 0.16 5.65 -0.16", "H 1.14 6.06 0.21", "H 0.13 4.61 0.24", "H -0.61 6.20 0.41", "H -6.06 6.22 0.40", "H -4.32 6.04 0.22", "H -5.37 4.61 0.25", "C -3.21 2.27 -0.17", "H -4.20 1.89 0.21", "H -2.45 1.71 0.41", "H -3.15 3.32 0.21", "Mo -4.64 1.41 -1.89", "Mo 1.69 6.45 -1.89", "Mo -2.81 3.85 -1.92", "Mo -0.10 3.96 -1.90", "Mo -5.61 3.99 -1.89", "Mo -1.08 6.49 -1.89", "Mo -6.53 6.51 -1.89", "Mo 0.83 1.43 -1.95", "Mo -1.94 -2.51 -4.07", "Mo -4.66 5.20 -4.06", "Mo -0.13 0.07 -4.07", "Mo -3.76 -1.22 -1.94", "Mo -2.84 7.77 -4.08", "Mo -1.04 2.63 -4.08", "Mo -2.86 0.08 -4.05", "Mo 1.69 -1.22 -1.89", "Mo -1.93 5.22 -4.08", "Mo -3.75 2.63 -4.06", "Mo -8.24 3.89 -1.96"]}, "run_times": ["the ground state of a slab in VASP, in PBEsol and then RPBE and then r²SCAN (77 atoms): 2,856 s on 16 vCPUs (AMD EPYC).", "a core hole of a slab in VASP, in PBEsol and then RPBE and then r²SCAN, 5 runs (77 atoms): 2,352 to 3,474 s each on 16 vCPUs (AMD EPYC)."]}